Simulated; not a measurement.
{"formula": "Sr2YGeS5", "space_group": "Cmc2_1", "property": "plasma frequency and Fermi velocity", "method": {"name": "r²SCAN", "program": "The DFT code and BoltzTraP2 26.3.1", "known_error": "In our tests on 28 metals, its plasma frequencies missed the measured ones by 13% in the median and were mostly too high, most of all in the magnets Fe and FeSn, at 1.7 and 2.6 times the measured."}, "notes": ["BoltzTraP2 interpolated the bands from 605 irreducible k-points. The sums over the Fermi surface are at 300 K, without spin–orbit coupling. The plasma frequency is Drude's, unscreened. All electrons are taken to have one mean free path λ, which isn't calculated. Correlations that make electrons heavier are left out."], "caution": "Some of these results are doubtful; see the notes after them.", "structure": {"cell": {"a": 4.203, "b": 17.405, "c": 12.071}, "sites": [["Sr", "4a", 0, 0.1168, 0], ["Sr", "4a", 0, 0.1241, 0.3548], ["Y", "4a", 0, 0.2054, 0.656], ["Ge", "4a", 0, 0.4471, 0.2445], ["S", "4a", 0, 0.0409, 0.6646], ["S", "4a", 0, 0.2962, 0.0107], ["S", "4a", 0, 0.3189, 0.3111], ["S", "4a", 0, 0.3552, 0.6756], ["S", "4a", 0, 0.4983, 0.9128]], "relaxed_in": "r²SCAN", "starting_structure": "a calculated one from the Alexandria database"}, "values": {"plasma_frequency_eV": 2.4, "rms_fermi_velocity_1e5_m_per_s": 11.9, "resistivity_times_mean_free_path_1e-16_ohm_m2": 102, "lowest_plasma_frequency_eV": 0.08, "highest_plasma_frequency_eV": 4.15, "resistivity_times_mean_free_path_along_best_axis_1e-16_ohm_m2": 33.9, "resistivity_times_mean_free_path_along_worst_axis_1e-16_ohm_m2": null}, "ground_state": {"method": "r²SCAN", "program": "dft", "energy_above_hull_meV_per_atom": 64, "magnetic_order": "none"}, "notes_on_the_results": {"notes": ["The plasma frequency is 4.15 eV along a, 0.21 along c and 0.08 along b, with a root mean square of 2.40. On their own k-mesh, these sums have 0.038 states per eV and atom at the Fermi level.", "The resistivity times λ is 33.9 × 10⁻¹⁶ Ω m² along a, 13000 along c and over 100000 along b, with a harmonic mean of 102. A product of over 999 isn't given as a value, since it is only rough, and the k-mesh's noise can make it far too low.", "A plasma frequency under 0.2 eV may be mostly the k-mesh's noise.", "Its free electrons move almost only along one direction. Such a metal often opens a gap by a Peierls distortion, which needs a larger cell or less symmetry than the relaxation allows."]}, "run_times": {"this_property": ["r²SCAN single point with band energies, 7 runs (18 atoms, 120 k-points): from 23 s (bands at 48 k-points) to 89 s (bands at 605 k-points) on 16 vCPUs (AMD EPYC), summing to 6.3 min.", "BoltzTraP2, band interpolation and Boltzmann transport, 4 runs (18 atoms, 3 bands): from 2 s (48 irreducible k-points) to 4 s (605 irreducible k-points) on 4 vCPUs, summing to 12 s.", "Together these used 1.7 vCPU-hours."]}}